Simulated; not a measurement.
{"formula": "CaBi2PtO6", "space_group": "R3", "property": "electronic permittivity and Born charges", "method": {"name": "HSE06 perturbation theory, with the ions held, on the structure from r²SCAN", "program": "dft", "known_error": "In our tests of HSE06 on 19 crystals without moments, the electronic permittivity was typically 2% from the measured one, and at worst 35% too low."}, "notes": ["The indices and the reflectance, at normal incidence, hold well below the gap and above the vibrations, and the polarisability is by Clausius and Mossotti's relation. A single permittivity is a mean over directions, and the single index and the reflectance follow from the mean electronic permittivity. The principal indices are listed lowest first, and the birefringence is their spread.", "Tensors have x along a and y in the plane of a and b, and a Born tensor is that of the atom at its site's listed position, with a row for each direction of the field. An element's sites are numbered in the structure's order.", "The structure's stability wasn't tested in HSE06.", "The values leave out spin–orbit coupling.", "The remaining notes are on the crystal's structure and ground state.", "In our tests on compounds of Rh, Ir, Pd, Pt or Au with oxygen or a halogen, the gap in r²SCAN was typically 30 to 50% narrower than HSE06's, which may itself be too wide.", "With spin–orbit coupling a gap in r²SCAN is usually too narrow, so it needn't be nearer the real one than the gap without."], "values": {"electronic_permittivity": 5.66, "refractive_index": 2.38, "principal_refractive_indices": [2.349, 2.395, 2.395], "birefringence": 0.045, "reflectance_below_the_gap": 0.167, "electronic_polarisability_Å3_per_formula_unit": 20.6, "electronic_permittivity_tensor": [[5.73, 0, 0], [0, 5.73, 0], [0, 0, 5.52]], "born_charges_e": [{"site": "Ca", "mean": 2.73, "tensor": [[2.77, 0.28, 0], [-0.28, 2.77, 0], [0, 0, 2.66]]}, {"site": "Bi1", "mean": 4.46, "tensor": [[5.0, -0.59, 0], [0.59, 5.0, 0], [0, 0, 3.38]]}, {"site": "Bi2", "mean": 4.6, "tensor": [[4.31, 0.34, 0], [-0.34, 4.31, 0], [0, 0, 5.17]]}, {"site": "Pt", "mean": 2.68, "tensor": [[2.78, 0.22, 0], [-0.22, 2.78, 0], [0, 0, 2.47]]}, {"site": "O1", "mean": -2.4, "tensor": [[-2.52, -0.15, 0.46], [-0.19, -2.54, -0.88], [0.77, -0.75, -2.14]]}, {"site": "O2", "mean": -2.42, "tensor": [[-1.83, 0.35, -0.38], [0.55, -3.0, -0.39], [-0.37, -0.48, -2.42]]}]}, "structure": {"cell": {"a": 5.812, "c": 14.551}, "sites": [["Ca", "3a", 0, 0, 0], ["Bi", "3a", 0, 0, 0.2181], ["Bi", "3a", 0, 0, 0.7251], ["Pt", "3a", 0, 0, 0.5145], ["O", "9b", 0.0073, 0.412, 0.7774], ["O", "9b", 0.0473, 0.7636, 0.6014]], "relaxed_in": "r²SCAN", "starting_structure": "a calculated one from the Alexandria database"}, "ground_state": {"method": "r²SCAN", "program": "dft", "energy_above_hull_meV_per_atom": 60, "magnetic_order": "none"}, "run_times": {"this_property": ["HSE06 single point (10 atoms, 3×3×3 k-mesh): 14 s on 16 vCPUs (Intel Xeon).", "HSE06 DFPT permittivity and Born charges with their ground state (10 atoms, 3×3×3 k-mesh, further k-points of its own for the field's response): 39 s on 16 vCPUs (Intel Xeon).", "Together these used 14 vCPU-minutes."]}}